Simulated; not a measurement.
{"formula": "GdCuPb", "space_group": "P6_3/mmc", "property": "orbital make-up of the electronic states", "method": {"name": "r²SCAN, with Löwdin's projections of the states", "program": "our DFT code", "known_error": "In our tests on 61 crystals, our DFT code and VASP agreed within 0.05 eV on a centre and 1 point on a share nine times in ten, but another choice of orbitals often changes a share by 10 to 60% of itself, and typically moves a centre by 0.1 eV, or by 0.3 for an early metal's d and 0.7 for a metal's p."}, "notes": ["Our DFT code projects the states on free atoms' orbitals, made orthogonal by Löwdin's method, and our own script averages over energy, so counts and shares are approximate.", "A shell's centre is the mean energy of the middle 80% of its filled states, over all its element's atoms, and its marks are the means around their 10% and 90% points. Its count includes its share of the bonds, so a formally empty shell has one too.", "r²SCAN puts Gd's filled 4f states about 3 eV too high, and its empty ones too low.", "Energies are from the Fermi level, and states are counted down to −12 eV, or −17 for Gd 5d, Pb 6s and Pb 6p. A shell may have gaps between its marks, so its centre is a mean and needn't be a level. Weight in a distant band can pull a mark far out, and the centre too.", "Densities of states are of both spins, and are converged to about 5%, except beside narrow peaks and in dips. Those at the Fermi level are averaged over about 0.1 eV, so beside a steep edge they take in its tail.", "The rest of the states lies in shells that aren't named, such as most elements' outer s, or in no orbital, as between the atoms. Most metals' empty p shells aren't projected on, so their neighbours' counts and shares take in part of that weight.", "The d shell of Gd is wide enough to take in part of the neighbours' states, so its weight in the filled states and at the Fermi level can be too high.", "These states are calculated without spin–orbit coupling, which would split Gd 4f and Pb 6p.", "The remaining notes are on the crystal's structure and ground state.", "A real form can lie above another if it is made at high pressure or temperature. DFT can also misrank two forms, as r²SCAN puts rutile above anatase, and hcp Co above bcc.", "r²SCAN can choose the wrong magnetic order in a metal."], "structure": {"cell": {"a": 4.587, "c": 7.581}, "sites": [["Gd", "2a", 0, 0, 0], ["Cu", "2c", "1/3", "2/3", 0.25], ["Pb", "2d", "1/3", "2/3", 0.75]], "relaxed_in": "r²SCAN", "starting_structure": "a calculated one from the Materials Project"}, "values": {"filled_shells": {"Gd 5d": {"electrons_per_atom": 2.1, "centre_eV": -2.23, "lower_mark_eV": -7.1, "upper_mark_eV": -0.4}, "Gd 4f": {"electrons_per_atom": 7.0, "centre_eV": -5.8, "lower_mark_eV": -5.8, "upper_mark_eV": -5.8}, "Cu 3d": {"electrons_per_atom": 9.7, "centre_eV": -3.02, "lower_mark_eV": -3.6, "upper_mark_eV": -2.4}, "Pb 6s": {"electrons_per_atom": 1.5, "centre_eV": -9.25, "lower_mark_eV": -9.8, "upper_mark_eV": -6.1}, "Pb 6p": {"electrons_per_atom": 3.3, "centre_eV": -2.39, "lower_mark_eV": -4.6, "upper_mark_eV": -0.6}}, "states_at_the_fermi_level_per_eV_per_atom": 0.2, "mean_states_per_eV_per_atom_in_ranges_from_the_fermi_level": {"−1.5 to 0 eV": 0.58, "−0.3 to 0 eV": 0.27, "0 to 0.3 eV": 0.23, "0 to 1.5 eV": 1.85}, "shares_at_the_fermi_level_percent": {"Gd 5d": 61, "Pb 6p": 20, "Cu 3d": 9, "Gd 4f": 3, "Pb 6s": 1, "the rest": 6}, "states_at_the_fermi_level_per_eV_per_atom_of_its_element": {"Gd 5d": 0.37, "Gd 4f": 0.019, "Cu 3d": 0.053, "Pb 6s": 0.006, "Pb 6p": 0.12}}, "ground_state": {"method": "r²SCAN", "program": "our DFT code", "energy_above_hull_meV_per_atom": 69, "magnetic_order": "antiferromagnetic"}, "notes_on_the_results": {"notes": ["Within 1.5 eV of the Fermi level the density of states, per eV and atom and averaged over about 0.1 eV, is highest (8.40) at +1.35 eV. It stays above half of that from +1.23 to +1.48 eV. Within 1.5 eV of the Fermi level it is lowest (0.19) at +0.05 eV.", "The remaining notes are on the crystal's structure and ground state.", "The crystal lies 69 meV per atom above another structure of this formula, one built by analogy with a form of GdAuPb, in space group F-43m."]}, "run_times": {"this_property": ["Our DFT code, r²SCAN single point with density of states (12 atoms, 200 k-points, 1,134-point k-mesh for the density of states, spin-polarised): 2.0 min on 16 vCPUs (AMD EPYC)."]}}